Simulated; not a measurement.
{"formula": "MoPd3Pt4", "space_group": "I4/mmm", "property": "optical response and colour of a metal", "method": {"name": "r²SCAN", "program": "dft", "known_error": "In our tests on 21 metals, its reflectance near 633 nm missed the measured one by 4 percentage points in the median, but by 19 to 28 in copper, TiN and AuAl₂, and in an earlier test by 38 in VN."}, "notes": ["The spectrum is that of independent particles, without local fields or spin–orbit coupling. The free electrons' damping isn't calculated, but taken as 0.1 eV. The transitions between bands are smeared by 0.1 eV, and their lifetimes, which would smooth peaks and dips, are left out.", "A reflectance is a flat surface's at normal incidence, and the colour is that of its mirror reflection in daylight. They and ε are means over polarisations. The film is free-standing and has that mean ε, and the sunlight is AM1.5G. The sphere is far smaller than the wavelength, and a value for a range is a mean over photon energy.", "These are the figures of the magnetic order that is given, and can change much with that order. The plasma energy and colour can be far off if the moments are false.", "The lowest plasmon is taken as the first energy at which ε₁ rises through zero with an ε₂ under 2, or under 5 if that zero is sharp."], "caution": "The crystal's structure or ground state is in some doubt; see the notes after the results.", "values": {"unscreened_plasma_energy_of_free_electrons_eV": 4.39, "least_unscreened_plasma_energy_over_polarisations_eV": 3.66, "polarisation_of_plasmon_and_onset": "across c", "lowest_plasmon_eV": null, "interband_onset_eV": null, "reflectance_percent": {"450 nm": 67, "550 nm": 68, "633 nm": 72, "650 nm": 73}, "permittivity_at_633_nm": {"ε1": -17, "ε2": 27}, "interband_ε2": {"0.5 eV": 145, "0.75 eV": 105, "1 eV": 80, "1.25 eV": 68, "1.5 eV": 52, "2 eV": 26, "3 eV": 17, "5 eV": 5.0}, "plasmonic_quality_−ε1/ε2_at_633_nm": 0.62, "colour_CIELAB": {"L*": 86, "a*": 2, "b*": 1, "C*": 3}, "sunlight_absorbed_by_an_opaque_piece_percent": 27, "daylight_through_a_10_nm_film_percent": 15, "width_of_hyperbolic_range_eV": 0.0, "absorption_of_a_small_sphere_in_water_um2_per_um3": {"400 to 700 nm": 10, "700 to 1350 nm": 2.2}, "mean_interband_ε2_from_800_to_2500_nm": 85}, "structure": {"cell": {"a": 3.923, "c": 15.712}, "sites": [["Mo", "2a", 0, 0, 0], ["Pd", "2b", 0, 0, 0.5], ["Pd", "4e", 0, 0, 0.2516], ["Pt", "8g", 0, 0.5, 0.1205]], "relaxed_in": "r²SCAN", "starting_structure": "a calculated one from the Alexandria database"}, "ground_state": {"method": "r²SCAN", "program": "dft", "energy_above_hull_meV_per_atom": 21, "magnetic_order": "ferromagnetic", "kind_of_order_is_decided_in_this_method": false}, "notes_on_the_results": {"notes": ["The free electrons' plasma energy is 4.39 eV (4.7 across c and 3.7 along c). The plasmon is given for light polarised across c, where the crystal conducts best. That polarisation's ε₁ first rises through zero at 8.34 eV, but with an ε₂ of 2.8 that is too damped to count as a plasmon. With such a loss a zero counts only if its width is under a fifth of its energy, and this one's width is 5.86 eV. That polarisation has no plasmon up to 24 eV.", "For light polarised across c, the ε₂ of the transitions between bands is already over 1 at 0.3 eV, the lowest energy that is looked at, so no onset is given.", "The absorption of a small sphere of it in water has no strong, clear peak between 0.5 and 5 eV, but rises to 106 μm² per μm³ by 5 eV. The sphere's plasmon needs ε₁ near −3.5 and a small ε₂.", "From 0.56 eV to 0.78 eV, ε₁ is negative for one polarisation and positive for another. But to count as hyperbolic it has to be larger in size than ε₂ in both, and no such range is 0.05 eV wide. Within that stretch it comes nearest at 0.68 eV, where ε is −40 + 113i across c and 8.2 + 116i along c.", "The remaining notes are on the crystal's structure and ground state.", "The magnetic order is undecided, since the lowest states are too close to rank with confidence. DFT often gives a metal weak moments that the real one lacks, so this one's may not be real.", "Spin–orbit coupling takes the ground state's largest spin moment from 0.29 to 0.20 μB."]}, "run_times": {"this_property": ["r²SCAN single point with independent-particle optics (8 atoms, 800 k-points, 400-point k-mesh for the optics, 151 bands, k·p interpolation between the k-points, spin-polarised): 4.2 min on 4 vCPUs (AMD EPYC)."]}}